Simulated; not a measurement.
{"formula": "LaYSc3", "space_group": "C2/m", "property": "plasma frequency and Fermi velocity", "method": {"name": "r²SCAN", "program": "The DFT code and BoltzTraP2 26.3.1", "known_error": "In our tests on 28 metals, its plasma frequencies missed the measured ones by 13% in the median and were mostly too high, most of all in the magnets Fe and FeSn, at 1.7 and 2.6 times the measured."}, "notes": ["BoltzTraP2 interpolated the bands from 4460 irreducible k-points. The sums over the Fermi surface are at 300 K, without spin–orbit coupling. The plasma frequency is Drude's, unscreened. All electrons are taken to have one mean free path λ, which isn't calculated. Correlations that make electrons heavier are left out.", "These are the figures of the magnetic order that is given, and can change much with that order."], "caution": "The crystal's structure or ground state is in some doubt; see the notes after the results.", "structure": {"cell": {"a": 16.145, "b": 5.424, "c": 6.666, "beta": 82.11}, "sites": [["La", "4i", 0.1172, 0, 0.0631], ["Y", "4i", 0.2998, 0, 0.6361], ["Sc", "4i", 0.0909, 0, 0.5693], ["Sc", "4i", 0.315, 0, 0.1508], ["Sc", "4i", 0.4998, 0, 0.2599]], "relaxed_in": "r²SCAN", "starting_structure": "a calculated one from the Alexandria database"}, "values": {"plasma_frequency_eV": 1.83, "rms_fermi_velocity_1e5_m_per_s": 1.62, "resistivity_times_mean_free_path_1e-16_ohm_m2": 26.0, "lowest_plasma_frequency_eV": 1.53, "highest_plasma_frequency_eV": 2.02, "resistivity_times_mean_free_path_along_best_axis_1e-16_ohm_m2": 21.7, "resistivity_times_mean_free_path_along_worst_axis_1e-16_ohm_m2": 34.6, "spin_polarisation_of_current_percent": 9}, "ground_state": {"method": "r²SCAN", "program": "dft", "energy_above_hull_meV_per_atom": 103, "magnetic_order": "ferromagnetic", "kind_of_order_is_decided_in_this_method": false}, "notes_on_the_results": {"notes": ["The plasma frequency is 2.02 eV along b, 1.90 at 9° from the normal to the ab plane and 1.53 at 9° from a, with a root mean square of 1.83.", "The resistivity times λ is 21.7 × 10⁻¹⁶ Ω m² along b, 24.7 at 5° from the normal to the ab plane and 34.6 at 5° from a, with a harmonic mean of 26.0.", "The mean plasma frequency is 1.35 eV for the majority spin and 1.23 eV for the minority spin, which add in squares. In these sums the two spins have 0.64 and 0.77 states per eV and atom, with root-mean-square velocities of 1.78 and 1.48 × 10⁵ m/s. With one relaxation time, the current's spin polarisation is 9%, in favour of the majority spin.", "The remaining notes are on the crystal's structure and ground state.", "The crystal's relaxation moved far from the starting structure.", "The magnetic order is undecided, since the lowest states are too close to rank with confidence. DFT often gives a metal weak moments that the real one lacks, so this one's may not be real."]}, "run_times": {"this_property": ["r²SCAN single point with band energies, 15 runs (10 atoms, 324 k-points, spin-polarised): from 74 s (bands at 320 k-points) to 3.7 min (bands at 756 k-points) on 16 vCPUs, summing to 28 min.", "BoltzTraP2, band interpolation and Boltzmann transport, 4 runs (10 atoms): from 5 s (22 bands, 80 irreducible k-points) to 16 s (23 bands, 1,513 irreducible k-points) on 4 vCPUs (Intel Xeon), summing to 34 s.", "BoltzTraP2, band interpolation and Boltzmann transport (10 atoms, 23 bands, 4,460 irreducible k-points): 52 s on 32 vCPUs (AMD EPYC).", "Together these used 8.0 vCPU-hours."]}}